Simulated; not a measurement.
{"formula": "Fe2Rh6Ir", "space_group": "C2/m", "property": "altermagnetism and spin splitting", "method": {"name": "r²SCAN", "program": "dft", "known_error": "Its classing of a given order agreed with a second analysis for all 137 antiferromagnets in our tests, so it is as sure as the calculated order and structure."}, "notes": ["The values leave out spin–orbit coupling.", "The remaining notes are on the crystal's structure and ground state.", "r²SCAN puts the magnetic metals Cr, Fe and Co too low in energy beside many of their compounds, so one that has been made can seem unstable, most of all where that element is among its competing phases.", "r²SCAN can give a metal moments that are too large, or that the real one lacks, and can choose the wrong order."], "values": {"is_altermagnet": false, "largest_spin_moment_within_a_sphere_μB": 3.27}, "structure": {"cell": {"a": 13.905, "b": 2.697, "c": 7.204, "beta": 115.38}, "sites": [["Fe", "4i", 0.1471, 0, 0.6632], ["Rh", "4i", 0.19, 0, 0.3332], ["Rh", "4i", 0.3339, 0, 0.0052], ["Rh", "4i", 0.48, 0, 0.6629], ["Ir", "2a", 0, 0, 0]], "relaxed_in": "r²SCAN", "starting_structure": "a calculated one from the Alexandria database"}, "ground_state": {"method": "r²SCAN", "program": "dft", "energy_above_hull_meV_per_atom": 73, "magnetic_order": "antiferromagnetic"}, "notes_on_the_results": {"notes": ["In the calculated order, spins are parallel out to 4.61 Å, and opposed in all of the Fe–Fe pairs at 4.65 Å and in none at 5.39 Å. The real crystal's pattern can be another.", "It isn't an altermagnet, since a translation takes one spin's atoms to the other's, which makes the two spins' bands the same at every k-point. None of the orders that were searched is one."]}}